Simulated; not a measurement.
{"formula": "CoZn4", "space_group": "I4/mmm", "property": "optical response and colour of a metal", "method": {"name": "r²SCAN", "program": "dft", "known_error": "In our tests on 21 metals, its reflectance near 633 nm missed the measured one by 4 percentage points in the median, but by 19 to 28 in copper, TiN and AuAl₂, and in an earlier test by 38 in VN."}, "notes": ["The spectrum is that of independent particles, without local fields or spin–orbit coupling. The free electrons' damping isn't calculated, but taken as 0.1 eV. The transitions between bands are smeared by 0.1 eV, and their lifetimes, which would smooth peaks and dips, are left out.", "A reflectance is a flat surface's at normal incidence, and the colour is that of its mirror reflection in daylight. They and ε are means over polarisations. The film is free-standing and has that mean ε, and the sunlight is AM1.5G. The sphere is far smaller than the wavelength, and a value for a range is a mean over photon energy.", "These are the figures of the magnetic order that is given, and can change much with that order. The plasma energy and colour can be far off if the moments are false.", "The lowest plasmon is taken as the first energy at which ε₁ rises through zero with an ε₂ under 2, or under 5 if that zero is sharp. The strongest peak of energy loss can lie far higher. Over 8 eV ε₁ often grazes zero, so the plasmon can be many eV wide, and another zero could have counted. Its energy hasn't been tested against measurement.", "The remaining notes are on the crystal's structure and ground state.", "Another structure of this formula, one from Alexandria in space group I4/m, lies 48 meV per atom below the crystal.", "r²SCAN puts the magnetic metals Cr, Fe and Co too low in energy beside many of their compounds, so one that has been made can seem unstable, most of all where that element is among its competing phases.", "r²SCAN can give a metal moments that are too large, or that the real one lacks, and can choose the wrong order."], "values": {"unscreened_plasma_energy_of_free_electrons_eV": 5.77, "least_unscreened_plasma_energy_over_polarisations_eV": 4.19, "polarisation_of_plasmon_and_onset": "across c", "lowest_plasmon_eV": 13.13, "interband_onset_eV": null, "reflectance_percent": {"450 nm": 63, "550 nm": 60, "633 nm": 60, "650 nm": 61}, "permittivity_at_633_nm": {"ε1": -4.5, "ε2": 23}, "interband_ε2": {"0.5 eV": 68, "0.75 eV": 50, "1 eV": 39, "1.25 eV": 41, "1.5 eV": 33, "2 eV": 23, "3 eV": 17, "5 eV": 6.1}, "plasmonic_quality_−ε1/ε2_at_633_nm": 0.2, "colour_CIELAB": {"L*": 82, "a*": 1, "b*": -2, "C*": 2}, "sunlight_absorbed_by_an_opaque_piece_percent": 33, "daylight_through_a_10_nm_film_percent": 17, "width_of_hyperbolic_range_eV": 0.0, "absorption_of_a_small_sphere_in_water_um2_per_um3": {"400 to 700 nm": 12, "700 to 1350 nm": 3.7}, "mean_interband_ε2_from_800_to_2500_nm": 45}, "structure": {"cell": {"a": 3.016, "c": 14.528}, "sites": [["Co", "2a", 0, 0, 0], ["Zn", "4e", 0, 0, 0.1959], ["Zn", "4e", 0, 0, 0.4093]], "relaxed_in": "r²SCAN", "starting_structure": "a calculated one from the Alexandria database"}, "ground_state": {"method": "r²SCAN", "program": "dft", "energy_above_hull_meV_per_atom": 88, "magnetic_order": "antiferromagnetic"}, "notes_on_the_results": {"notes": ["The free electrons' plasma energy is 5.77 eV (6.4 across c and 4.2 along c). The plasmon is given for light polarised across c, where the crystal conducts best. With the transitions between bands, the lowest plasmon lies at 13.13 eV, where that polarisation's ε₁ rises through zero and ε₂, with the free electrons' part, is 0.99.", "For light polarised across c, the ε₂ of the transitions between bands is already over 1 at 0.3 eV, the lowest energy that is looked at, so no onset is given. A clear window, in which it stays under 1 just above the plasmon, is looked for only where the plasmon lies under 5 eV.", "At 633 nm, depending on the polarisation, the reflectance runs from 59 to 63%, a contrast of 4 points.", "The absorption of a small sphere of it in water has no strong, clear peak between 0.5 and 5 eV, but rises to 59 μm² per μm³ by 5 eV. The sphere's plasmon needs ε₁ near −3.5 and a small ε₂.", "From 0.99 eV to 1.36 eV, ε₁ is negative for one polarisation and positive for another, and that is the widest of several such stretches. But to count as hyperbolic it has to be larger in size than ε₂ in both, and no such range is 0.05 eV wide. Within that stretch it comes nearest at 1.17 eV, where ε is −17 + 44i across c and 6.0 + 44i along c."]}, "run_times": {"this_property": ["r²SCAN single point with independent-particle optics (10 atoms, 672 k-points, 336-point k-mesh for the optics, 118 bands, k·p interpolation between the k-points, spin-polarised): 31 s on 16 vCPUs (AMD EPYC)."]}}